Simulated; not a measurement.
{"formula": "La6Pt13In4", "space_group": "Im-3m", "property": "electric field gradients and quadrupole couplings", "method": {"name": "r²SCAN", "program": "dft", "known_error": "These runs use's own PAW data, which differ from the ground state's."}, "notes": ["The gradients are for atoms at rest. Vzz is the tensor's principal value of largest size. A coupling is the size of eQVzz/h, for the isotope's tabulated quadrupole moment Q (Stone, IAEA, INDC(NDS)-0833, 2021). A site's number counts its element's sites in the structure's order.", "Spin–orbit coupling is left out, which can move the gradients at and beside Pt and In. In our tests it moved some heavy elements' by next to nothing, and Bi's in Bi₂Se₃ by over half."], "caution": "Some of these results are doubtful; see the notes after them.", "structure": {"cell": {"a": 9.935}, "sites": [["La", "12e", 0.303, 0, 0], ["Pt", "2a", 0, 0, 0], ["Pt", "24h", 0, 0.3275, 0.3275], ["In", "8c", 0.25, 0.25, 0.25]], "relaxed_in": "r²SCAN", "starting_structure": "a guess, made by putting other elements into a known structure and scaling its cell"}, "values": {"sites": {"La": {"Vzz_1e21_V_per_m2": 8.12, "asymmetry": 0.0, "isotope": "139La", "quadrupole_coupling_size_MHz": 40.4, "highest_NQR_line_MHz": 8.66}, "Pt1": {"Vzz_1e21_V_per_m2": 0.0}, "Pt2": {"Vzz_1e21_V_per_m2": 29.6, "asymmetry": 0.32, "Vzz_axis": "along ⟨110⟩"}, "In": {"Vzz_1e21_V_per_m2": 21.5, "asymmetry": 0.0, "isotope": "115In", "quadrupole_coupling_size_MHz": 401, "highest_NQR_line_MHz": 66.8}}}, "ground_state": {"method": "r²SCAN", "program": "dft", "energy_above_hull_meV_per_atom": 22, "magnetic_order": "none"}, "notes_on_the_results": {"notes": ["By Löwdin's projections in the DFT code, Pt2's d orbitals hold 9.04 electrons, and dxy + dx²−y² − (dxz + dyz)/2 − dz² is −0.11, with z along the axis of Vzz. These counts move charge from anions to cations, so they compare only between sites with like neighbours, and to about 0.03 electron. A positive imbalance makes Vzz more positive, but uneven p orbitals, which aren't counted, often outweigh it.", "The gradient at Pt2 is what is left of large parts that cancel.", "At La and In, a coarser mesh of k-points may change the gradient by up to a quarter, or by 0.04 × 10²¹ V/m² where it is small.", "We haven't compared a gradient at Pt2 with measurement, so the known error doesn't cover it."]}, "run_times": {"this_property": ["r²SCAN single point with electric field gradients (23 atoms, 8×8×8 k-mesh): 2.8 min on 4 vCPUs (Intel Xeon).", "r²SCAN single point with electric field gradients on a coarser k-mesh as a check (23 atoms, 6×6×6 k-mesh): 67 s on 4 vCPUs (Intel Xeon).", "r²SCAN single point (23 atoms, 6×6×6 k-mesh): 2.2 min on 4 vCPUs (Intel Xeon).", "Together these used 24 vCPU-minutes."]}}